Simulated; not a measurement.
{"formula": "YSc2AuN", "space_group": "P4/mmm", "property": "orbital make-up of the electronic states", "method": {"name": "r²SCAN, with Löwdin's projections of the states", "program": "our DFT code", "known_error": "In our tests on 61 crystals, our DFT code and VASP agreed within 0.05 eV on a centre and 1 point on a share nine times in ten, but another choice of orbitals often changes a share by 10 to 60% of itself, and typically moves a centre by 0.1 eV, or by 0.3 for an early metal's d and 0.7 for a metal's p."}, "notes": ["Our DFT code projects the states on free atoms' orbitals, made orthogonal by Löwdin's method, and our own script averages over energy, so counts and shares are approximate.", "A shell's centre is the mean energy of the middle 80% of its filled states, over all its element's atoms, and its marks are the means around their 10% and 90% points. Its count includes its share of the bonds, so a formally empty shell has one too.", "What a shell has below the lowest energy that is counted, as in the 2s bands of N, O and F, is left out, so its count can be short.", "Energies are from the Fermi level, and states are counted down to −12 eV. A shell may have gaps between its marks, so its centre is a mean and needn't be a level. Weight in a distant band can pull a mark far out, and the centre too.", "Densities of states are of both spins, and are converged to about 5%, except beside narrow peaks and in dips. Those at the Fermi level are averaged over about 0.1 eV, so beside a steep edge they take in its tail.", "The rest of the states lies in shells that aren't named, such as most elements' outer s, or in no orbital, as between the atoms. Most metals' empty p shells aren't projected on, so their neighbours' counts and shares take in part of that weight.", "The d shells of Y and Sc are wide enough to take in part of the neighbours' states, so their weight in the filled states and at the Fermi level can be too high.", "These states are calculated without spin–orbit coupling, which would split Au 5d."], "caution": "The crystal's structure or ground state is in some doubt; see the notes after the results.", "structure": {"cell": {"a": 4.383, "c": 4.78}, "sites": [["Y", "1a", 0, 0, 0], ["Sc", "2e", 0, 0.5, 0.5], ["Au", "1c", 0.5, 0.5, 0], ["N", "1b", 0, 0, 0.5]], "relaxed_in": "r²SCAN", "starting_structure": "a calculated one from the Alexandria database"}, "values": {"filled_shells": {"Y 4d": {"electrons_per_atom": 2.1, "centre_eV": -2.42, "lower_mark_eV": -5.2, "upper_mark_eV": -0.3}, "Sc 3d": {"electrons_per_atom": 1.7, "centre_eV": -2.15, "lower_mark_eV": -5.0, "upper_mark_eV": -0.2}, "Au 5d": {"electrons_per_atom": 9.5, "centre_eV": -4.66, "lower_mark_eV": -5.0, "upper_mark_eV": -4.2}, "N 2p": {"electrons_per_atom": 4.2, "centre_eV": -4.2, "lower_mark_eV": -5.5, "upper_mark_eV": -3.2}}, "states_at_the_fermi_level_per_eV_per_atom": 0.59, "mean_states_per_eV_per_atom_in_ranges_from_the_fermi_level": {"−1.5 to 0 eV": 0.56, "−0.3 to 0 eV": 0.7, "0 to 0.3 eV": 0.78, "0 to 1.5 eV": 0.68}, "shares_at_the_fermi_level_percent": {"Sc 3d": 52, "Y 4d": 24, "Au 5d": 4, "N 2p": 1, "the rest": 20}, "states_at_the_fermi_level_per_eV_per_atom_of_its_element": {"Y 4d": 0.71, "Sc 3d": 0.77, "Au 5d": 0.1, "N 2p": 0.02}}, "ground_state": {"method": "r²SCAN", "program": "our DFT code", "energy_above_hull_meV_per_atom": 89, "magnetic_order": "ferromagnetic"}, "notes_on_the_results": {"notes": ["Within 1.5 eV of the Fermi level the density of states, per eV and atom and averaged over about 0.1 eV, is highest (0.98) at +1.10 eV. Within 1.5 eV of the Fermi level it is lowest (0.33) at +0.50 eV.", "The remaining notes are on the crystal's structure and ground state.", "DFT often gives a metal weak moments that the real one lacks, so this one's may not be real."]}, "run_times": {"this_property": ["Our DFT code, r²SCAN single point with density of states (5 atoms, 8×8×8 k-mesh, 3,150-point k-mesh for the density of states, spin-polarised): 24 s on 16 vCPUs (Intel Xeon)."]}}